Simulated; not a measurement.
{"film": "amorphous In–Ga–Zn oxide (In:Ga:Zn = 1:1:2)", "defect": "none", "method": "Plane-wave PAW DFT in VASP 6.6.1, with the potentials In_d, Ga_d_GW, Zn, O and H, at 450 eV, in a periodic amorphous cell of about 72 metal atoms, made self-consistent at the one k-point (¼, ¼, ¼). Each run begins with a rough one in PBEsol, which in a charged cell gives a BRMIX warning, as it starts from neutral atoms. Every run is a single point at a structure that r²SCAN relaxed in our DFT code, in a cell that a learned potential had quenched. r²SCAN and LAK are meta-GGAs, and HSE06 is a screened hybrid. A shift is a core electron's binding energy, as XPS sees it, less its element's mean in the perfect cell. An initial-state shift has no hole, and is that of the depth of r²SCAN's 1s level, for the metals too. A shift with the hole comes from the cost in total energy of taking an electron from one atom's O 1s, In 3d, Ga 2p or Zn 2p shell and out of the cell, while the valence electrons relax, without spin, and the atoms and the other core electrons are held. That cost less the 1s level's depth is set against its mean over eight O, or two atoms of that metal, drawn at random from the perfect cell, and the difference is added to the initial-state shift. So a cell's drawn atoms of one element have the same mean shift in every method, and the methods' agreement on the metals is partly by construction. The crystals were relaxed in r²SCAN in VASP, and then run likewise. In, Ga and Zn count as bonded to O within 2.65, 2.35 and 2.5 Å, and to H within 2.45, 2.2 and 2.25, and H to O within 1.3.", "film's_making": "The film is modelled by 8 cubic, periodic and stoichiometric cells of 162 atoms, with no surface and no hydrogen of their own. A learned potential cooled each from a melt, at 30 K/ps from 1,900 to 700 K, at no pressure. Most compositions were cooled more slowly, but those like this one then tend to crystallise. r²SCAN relaxed the cells to zero pressure, though a cube keeps a shear stress of about 1 GPa, and aged them: it put a vacancy (neutral, and +2) or a proton at each O, or a hydride beside each metal atom, relaxed, undid that and relaxed again, and kept any form that was over 0.04 eV lower with no O–O or metal–metal bond. A wider search can still find lower ones. A sputtered or ALD film isn't made so, and its structure may differ.", "known_errors": "An initial-state shift can have the wrong sign beside a defect: in our first 450 or so defects, r²SCAN's hole added 0.4 to 1.0 eV at a hydroxyl, and took 0.3 to 1.0 eV from a metal with trapped electrons, 0.2 ± 0.1 from a hydride's metal and 0.1 ± 0.2 from an O beside a vacancy. Beside a charged defect that was alone, with no free carriers, the shifts would be roughly 0.2 eV higher for each positive charge and lower for each negative one, which can be 100% of them, and that isn't added. The few drawn atoms leave the zero of the shifts with a hole unsure by about 0.04 eV, or 8% of a shift of 0.5 eV. In five defects' cells, a cutoff of 600 eV or four k-points moved r²SCAN's shifts by at most 0.01 eV, or 2% of their mean size. Between gases, such shifts were within about 5% of those of PySCF with all electrons, though each metal had only two or three gases. No larger cell was tried, and no second code has repeated a film.", "lab_check": "Against hydroxyls' measured O 1s shifts in eight crystalline hydroxides and oxyhydroxides, r²SCAN's were 14% (0.16 eV) off on average, mostly too small, which passes our bar of 25%. LAK's and HSE06's were 12% off. In amorphous InGaZnO₄, ZnGa₂O₄ and ZnAl₂O₄, seven separations of O 1s from a metal's line, less the same in that metal's own oxide, were 92% (0.23 eV) off in r²SCAN, which misses that bar, though the sources themselves scatter by 0.1 to 0.3 eV. The shifts of metal–metal bonds in GaSe and InSe had the right sign and were 33% too small, but are too few for a test. No shift at a vacancy or a hydride was checked.", "series": "XPS shifts: perfect cells of amorphous In–Ga–Zn oxide (In:Ga:Zn = 1:1:2)", "cell": {"name": "cell 5", "atoms": "In18 Ga18 Zn36 O90", "side_Å": 12.83, "film's_density_g/cm³": 5.67}, "atoms": [{"line": "In 3d of atom 0", "neighbours": "O at 2.05, 2.09, 2.11, 2.14 and 2.20 Å; nearest metal Zn at 2.95 Å", "initial-state_shift_in_r²SCAN_eV": -0.05, "shift_with_the_hole_eV": {"r²SCAN": -0.02, "LAK": -0.03, "HSE06": -0.01}}, {"line": "In 3d of atom 15", "neighbours": "O at 2.05, 2.14, 2.15, 2.16, 2.29 and 2.48 Å; nearest metal Zn at 2.98 Å", "initial-state_shift_in_r²SCAN_eV": -0.12, "shift_with_the_hole_eV": {"r²SCAN": -0.16, "LAK": -0.14, "HSE06": -0.17}}, {"line": "Ga 2p of atom 20", "neighbours": "O at 1.83, 1.85, 1.86 and 1.97 Å; nearest metal Zn at 3.18 Å", "initial-state_shift_in_r²SCAN_eV": -0.06, "shift_with_the_hole_eV": {"r²SCAN": -0.06, "LAK": -0.07, "HSE06": -0.06}}, {"line": "Ga 2p of atom 29", "neighbours": "O at 1.83, 1.85, 1.85 and 1.90 Å; nearest metal Ga at 3.02 Å", "initial-state_shift_in_r²SCAN_eV": 0.2, "shift_with_the_hole_eV": {"r²SCAN": 0.2, "LAK": 0.22, "HSE06": 0.2}}, {"line": "Zn 2p of atom 36", "neighbours": "O at 2.05, 2.06, 2.07, 2.10 and 2.31 Å; nearest metal Zn at 2.82 Å", "initial-state_shift_in_r²SCAN_eV": 0.36, "shift_with_the_hole_eV": {"r²SCAN": 0.4, "LAK": 0.44, "HSE06": 0.4}}, {"line": "Zn 2p of atom 56", "neighbours": "O at 1.91, 1.95, 2.00 and 2.05 Å; nearest metal Zn at 3.00 Å", "initial-state_shift_in_r²SCAN_eV": -0.16, "shift_with_the_hole_eV": {"r²SCAN": -0.2, "LAK": -0.24, "HSE06": -0.2}}, {"line": "O 1s of atom 76", "neighbours_(and_how_many_O_each_metal_has)": "Ga at 1.82 Å (4 O), Ga at 1.86 Å (4 O), Zn at 2.03 Å (4 O)", "initial-state_shift_in_r²SCAN_eV": 0.53, "shift_with_the_hole_eV": {"r²SCAN": 0.72, "LAK": 0.76, "HSE06": 0.75}}, {"line": "O 1s of atom 79", "neighbours_(and_how_many_O_each_metal_has)": "Ga at 1.88 Å (4 O), Zn at 2.06 Å (4 O), In at 2.15 Å (6 O), In at 2.44 Å (6 O)", "initial-state_shift_in_r²SCAN_eV": 0.26, "shift_with_the_hole_eV": {"r²SCAN": 0.11, "LAK": 0.13, "HSE06": 0.12}}, {"line": "O 1s of atom 86", "neighbours_(and_how_many_O_each_metal_has)": "Ga at 1.85 Å (5 O), In at 2.10 Å (5 O), In at 2.15 Å (6 O), Zn at 2.38 Å (5 O)", "initial-state_shift_in_r²SCAN_eV": -0.15, "shift_with_the_hole_eV": {"r²SCAN": -0.15, "LAK": -0.15, "HSE06": -0.13}}, {"line": "O 1s of atom 112", "neighbours_(and_how_many_O_each_metal_has)": "Ga at 1.84 Å (4 O), Ga at 1.88 Å (4 O), Zn at 2.06 Å (4 O), Zn at 2.44 Å (4 O)", "initial-state_shift_in_r²SCAN_eV": 0.71, "shift_with_the_hole_eV": {"r²SCAN": 0.81, "LAK": 0.82, "HSE06": 0.84}}, {"line": "O 1s of atom 138", "neighbours_(and_how_many_O_each_metal_has)": "Ga at 1.86 Å (4 O), Zn at 2.06 Å (4 O), In at 2.12 Å (6 O), In at 2.23 Å (6 O)", "initial-state_shift_in_r²SCAN_eV": 0.44, "shift_with_the_hole_eV": {"r²SCAN": 0.44, "LAK": 0.45, "HSE06": 0.46}}, {"line": "O 1s of atom 153", "neighbours_(and_how_many_O_each_metal_has)": "Ga at 1.82 Å (4 O), Zn at 1.93 Å (4 O), In at 2.04 Å (5 O)", "initial-state_shift_in_r²SCAN_eV": -0.56, "shift_with_the_hole_eV": {"r²SCAN": -0.44, "LAK": -0.45, "HSE06": -0.46}}, {"line": "O 1s of atom 157", "neighbours_(and_how_many_O_each_metal_has)": "Zn at 1.90 Å (4 O), Zn at 1.92 Å (4 O), Zn at 1.97 Å (4 O), Zn at 2.05 Å (4 O)", "initial-state_shift_in_r²SCAN_eV": 0.05, "shift_with_the_hole_eV": {"r²SCAN": -0.02, "LAK": -0.06, "HSE06": -0.06}}, {"line": "O 1s of atom 160", "neighbours_(and_how_many_O_each_metal_has)": "Zn at 1.90 Å (4 O), Zn at 1.93 Å (4 O), In at 2.14 Å (5 O)", "initial-state_shift_in_r²SCAN_eV": -0.75, "shift_with_the_hole_eV": {"r²SCAN": -0.95, "LAK": -0.97, "HSE06": -1.0}}], "initial-state_shifts_of_all_its_atoms_in_r²SCAN_eV": {"In": {"atoms": 18, "standard_deviation": 0.17, "least": -0.29, "most": 0.3, "mean_by_neighbours,_where_three_or_more_have_them": {"the 11 with 5 O": 0.04, "the 6 with 6 O": -0.11}}, "Ga": {"atoms": 18, "standard_deviation": 0.22, "least": -0.39, "most": 0.42, "mean_by_neighbours,_where_three_or_more_have_them": {"the 17 with 4 O": -0.02}}, "Zn": {"atoms": 36, "standard_deviation": 0.31, "least": -0.59, "most": 0.72, "mean_by_neighbours,_where_three_or_more_have_them": {"the 31 with 4 O": -0.01, "the 4 with 5 O": -0.04}}, "O": {"atoms": 90, "standard_deviation": 0.36, "least": -0.75, "most": 0.72, "mean_by_neighbours,_where_three_or_more_have_them": {"the 10 with Ga2Zn": 0.33, "the 7 with GaZn2": -0.28, "the 6 with GaZn3": 0.4, "the 6 with In2GaZn": 0.04, "the 9 with In2Zn2": -0.06, "the 7 with In3Zn": -0.06, "the 3 with InGa2": 0.19, "the 13 with InGaZn": -0.23, "the 8 with InGaZn2": 0.37, "the 4 with InZn2": -0.66, "the 4 with InZn3": -0.12, "the 5 with Zn4": -0.19}}}, "mean_binding_energy_of_O_1s_less_a_metal_line's,_less_the_same_in_its_crystalline_oxide_eV": {"In 3d, against In₂O₃": {"r²SCAN": 0.22, "LAK": 0.22, "HSE06": 0.19}, "Ga 2p, against β-Ga₂O₃": {"r²SCAN": -0.24, "LAK": -0.22, "HSE06": -0.26}, "Zn 2p, against ZnO": {"r²SCAN": -0.32, "LAK": -0.33, "HSE06": -0.3}}, "mean_seconds_for_one_hole_on_16_vCPUs,_with_the_last_two_starting_from_r²SCAN's_orbitals": {"the start in PBEsol": 245, "r²SCAN": 403, "LAK": 428, "HSE06": 2520}, "run_times": ["r²SCAN ground state, with core levels and field gradients, in VASP (162 atoms): 559 s on 16 vCPUs (AMD EPYC).", "single points with a core hole in r²SCAN, then LAK, then HSE06, in VASP, 14 runs (162 atoms): 2,322 to 4,849 s each on 16 vCPUs (AMD EPYC, Intel Xeon).", "LAK ground state, with core levels and field gradients, in VASP (162 atoms): 755 s on 16 vCPUs (AMD EPYC).", "HSE06 ground state, with core levels and field gradients, in VASP (162 atoms): 2,855 s on 16 vCPUs (AMD EPYC)."]}